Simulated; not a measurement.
{"formula": "PrIr3B2", "space_group": "P6/mmm", "property": "optical response and colour of a metal", "method": {"name": "r²SCAN", "program": "our DFT code", "known_error": "In our tests on 21 metals, its reflectance near 633 nm missed the measured one by 4 percentage points in the median, but by 19 to 28 in copper, TiN and AuAl₂, and in an earlier test by 38 in VN."}, "notes": ["The spectrum is that of independent particles, without local fields or spin–orbit coupling. The free electrons' damping isn't calculated, but taken as 0.1 eV. The transitions between bands are smeared by 0.1 eV, and their lifetimes, which would smooth peaks and dips, are left out.", "A reflectance is a flat surface's at normal incidence, and the colour is that of its mirror reflection in daylight. They and ε are means over polarisations. The film is free-standing and has that mean ε, and the sunlight is AM1.5G. The sphere is far smaller than the wavelength, and a value for a range is a mean over photon energy. The dip is the lowest clear local minimum from 390 to 750 nm, and its place is only rough.", "The 4f electrons of Pr are held in the core, so every transition from or to them is missing.", "The lowest plasmon is taken as the first energy at which ε₁ rises through zero with an ε₂ under 2, or under 5 if that zero is sharp. The strongest peak of energy loss can lie far higher. Over 8 eV ε₁ often grazes zero, so the plasmon can be many eV wide, and another zero could have counted. Its energy hasn't been tested against measurement.", "The remaining notes are on the crystal's structure and ground state.", "Pr is calculated as trivalent, with its 4f electrons held in the core, so their moment and levels are left out. Its PAW file is pslibrary's, regenerated with an added f projector that was set by agreement with VASP.", "The ground state's values with spin–orbit coupling are our DFT code's without it, plus the changes that VASP finds in r²SCAN, since our DFT code can't add it with our PAW files that hold 4f electrons in the core."], "values": {"unscreened_plasma_energy_of_free_electrons_eV": 4.15, "least_unscreened_plasma_energy_over_polarisations_eV": 3.55, "polarisation_of_plasmon_and_onset": "along c", "lowest_plasmon_eV": 14.16, "interband_onset_eV": null, "reflectance_percent": {"450 nm": 46, "550 nm": 55, "633 nm": 57, "650 nm": 56}, "permittivity_at_633_nm": {"ε1": 5.7, "ε2": 27}, "dip_in_reflectance": {"wavelength_nm": 420, "reflectance_percent": 43}, "interband_ε2": {"0.5 eV": 38, "0.75 eV": 36, "1 eV": 21, "1.25 eV": 17, "1.5 eV": 19, "2 eV": 26, "3 eV": 16, "5 eV": 11}, "colour_CIELAB": {"L*": 79, "a*": 0, "b*": 8, "C*": 8}, "sunlight_absorbed_by_an_opaque_piece_percent": 46, "daylight_through_a_10_nm_film_percent": 21, "width_of_hyperbolic_range_eV": 0.0, "absorption_of_a_small_sphere_in_water_um2_per_um3": {"400 to 700 nm": 13, "700 to 1350 nm": 4.7}, "mean_interband_ε2_from_800_to_2500_nm": 25}, "structure": {"cell": {"a": 5.553, "c": 3.099}, "sites": [["Pr", "1a", 0, 0, 0], ["Ir", "3g", 0.5, 0, 0.5], ["B", "2c", "1/3", "2/3", 0]], "relaxed_in": "r²SCAN", "starting_structure": "a measured one from the Crystallography Open Database"}, "ground_state": {"method": "r²SCAN", "program": "our DFT code", "energy_above_hull_meV_per_atom": 39, "magnetic_order_without_4f_moments": "none"}, "notes_on_the_results": {"notes": ["The free electrons' plasma energy is 4.15 eV (3.5 across c and 5.1 along c). The plasmon is given for light polarised along c, where the crystal conducts best. That polarisation's ε₁ first rises through zero at 1.33 eV, but with an ε₂ of 12 that is too damped to count as a plasmon. The lowest zero that is sharp, or has little loss, is the plasmon at 14.16 eV.", "Up to 8 eV, the mean ε₂ of the transitions between bands has local peaks of 27 at 1.8 eV and 12 at 4.8 eV. For light polarised along c, the ε₂ of the transitions between bands is already over 1 at 0.3 eV, the lowest energy that is looked at, so no onset is given. A clear window, in which it stays under 1 just above the plasmon, is looked for only where the plasmon lies under 5 eV.", "At 633 nm, by axis, ε is 12 + 27i across c and −6.7 + 26i along c. Depending on the polarisation, it reflects 54% across c and 63% along c, a contrast of 9 points.", "Between 0.5 and 5 eV, a small sphere of it in water absorbs with its most prominent peak at 2.80 eV, where its cross-section for each volume is 20 μm² per μm³ and ε is −0.23 + 8.4i for the polarisation that absorbs most. By 5 eV that cross-section has risen further, to 48. The sphere's plasmon needs ε₁ near −3.5 and a small ε₂.", "From 6.12 eV to 8 eV, the highest that is looked at, ε₁ is negative for one polarisation and positive for another, and that is the widest of several such stretches. But to count as hyperbolic it has to be larger in size than ε₂ in both, and no such range is 0.05 eV wide. Within that stretch it comes nearest at 6.64 eV, where ε is 2.5 + 7.4i across c and −1.1 + 9.0i along c."]}, "run_times": {"this_property": ["Our DFT code, r²SCAN single point with independent-particle optics (6 atoms, 896 k-points, 47 empty bands): 10 min on 4 vCPUs (AMD EPYC)."]}}